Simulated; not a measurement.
{"formula": "Ca2MgSi2O7", "space_group": "P-42_1m", "property": "elastic stiffness", "method": {"name": "r²SCAN, from the stresses under strains of about 1% with the atoms relaxed, at 0 K", "program": "dft", "known_error": "In our tests of r²SCAN on semiconductors and insulators without moments, the bulk modulus was typically 6% from the measured one (167 crystals), and the shear modulus 4%, mostly too high (57)."}, "notes": ["The constants are the independent ones, in Voigt's notation, with x along a and y in the plane of a and b.", "The first three moduli are a polycrystal's, as Hill's means of Reuss's and Voigt's bounds, and they give the sound speeds and the Debye temperature. The hydrostatic bulk modulus is a single crystal's, in the limit of zero pressure. The minimum conductivity is Cahill's estimate of what vibrations alone would carry in the same solid fully disordered, at high temperature, and isn't the crystal's.", "An elastically stable crystal can still have unstable vibrations.", "The remaining notes are on the crystal's structure and ground state.", "The gap in r²SCAN is typically 20 to 30% too narrow, by our tests."], "values": {"bulk_modulus_GPa": 97.0, "shear_modulus_GPa": 40.5, "young_modulus_GPa": 107, "poisson_ratio": 0.32, "elastically_stable": true, "elastic_constants_GPa": {"C11": 158, "C12": 88.8, "C13": 54.3, "C33": 164, "C44": 28.5, "C66": 63.5}, "density_g_per_cm3": 2.97, "hydrostatic_bulk_modulus_GPa": 96.7, "bulk_modulus_bounds_GPa": [96.7, 97.2], "shear_modulus_bounds_GPa": [38.0, 43.0], "universal_anisotropy_index": 0.66, "bulk_over_shear_modulus": 2.4, "young_moduli_along_x_y_z_GPa": [104, 104, 140], "linear_compressibilities_along_x_y_z_per_TPa": [3.17, 3.17, 4.0], "longitudinal_sound_speed_km_per_s": 7.13, "transverse_sound_speed_km_per_s": 3.69, "mean_sound_speed_km_per_s": 4.13, "debye_temperature_K": 527, "minimum_lattice_thermal_conductivity_W_per_m_K": 1.5}, "measured": ["The measured bulk modulus is 93.5 GPa, in the unmodulated phase above about 2 GPa, by x-ray diffraction under pressure, on a powder (Merlini et al., American Mineralogist, 2009).", "A bulk modulus that is fitted to volumes under pressure depends on how fast the fit lets it rise with pressure, and can be off by several per cent. At room temperature it also tends to lie below its value at 0 K.", "Measured: C11 175 GPa (295 K, piezoelectric resonance).", "Measured: C13 66 GPa (295 K, piezoelectric resonance).", "Measured: C33 151 GPa (295 K, piezoelectric resonance).", "Measured: C44 30 GPa (295 K, piezoelectric resonance).", "Measured: C66 54 GPa (295 K, piezoelectric resonance).", "Measured: bulk modulus 93.5 GPa (powder, synchrotron X-ray diffraction).", "Measured: density 2.94 g/cm³ (åkermanite).", "Measured: density 2.944 g/cm³ (åkermanite, 298 K)."], "structure": {"cell": {"a": 7.821, "c": 4.984}, "sites": [["Ca", "4e", 0.1682, 0.6682, 0.4956], ["Mg", "2a", 0, 0, 0], ["Si", "4e", 0.3591, 0.8591, 0.0689], ["O", "2c", 0, 0.5, 0.8141], ["O", "4e", 0.3582, 0.8582, 0.7477], ["O", "8f", 0.0819, 0.1847, 0.7813]], "relaxed_in": "r²SCAN", "starting_structure": "a calculated one from the Materials Project"}, "ground_state": {"method": "r²SCAN", "program": "dft", "energy_above_hull_meV_per_atom": 21, "magnetic_order": "none"}, "run_times": {"this_property": ["r²SCAN relaxation in a fixed cell for the elastic constants, 2 runs (24 atoms, 72 k-points, 6 steps): 21 to 23 s each on 16 vCPUs (AMD EPYC).", "r²SCAN relaxation in a fixed cell for the elastic constants, 3 runs (24 atoms, 72 k-points): from 45 s (2 steps) to 97 s (5 steps) on 4 vCPUs (Intel Xeon), summing to 4.0 min.", "Together these used 28 vCPU-minutes."]}}